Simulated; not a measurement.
{"material": "amorphous SiO₂/largely crystalline HfO₂ with an oxide layer of 50% Ca and 50% Po", "family": "dipole layers between amorphous silica and largely crystalline hafnia", "design": {"dopant": "Ca", "codopant": "Po", "share": 50}, "added_cations_1e14_per_cm2": {"Ca": 3.63, "Po": 3.63}, "method": "Learned potentials made this structure. NEP89 quenched the two films, and PET-MAD relaxed them, and then, with every mass set to 25 u, melted the middle of the stack at 5000 K, held it at 3200 K for 4.5 ps, cooled it to 1400 K in 9 ps and then to 100 K, and relaxed it. r²SCAN at 500 eV (PAW, Γ point, dipole correction) then relaxed it for up to 12 steps, towards 0.12 eV/Å. Atoms tagged 0 stayed where the potentials put them, and those tagged 2 moved as one body. The undoped stacks' and crystalline oxides' values were calculated beforehand in the DFT code, with the same PAW files. A threshold shift is the vacuum step of a blank, which is the same stack with a layer of HfO₂, less this stack's.", "check_against_measurements": "This method missed its check: for six elements, differences between mean shifts were 0.32 V off, where 0.25 was allowed and predicting no change gives 0.44. That supports a large change's direction, and not its size. The other quantities are unchecked. No measured shift was compared for Ca. No measured shift was compared for Po.", "limits": "There is no silicon channel, gate metal or fixed charge, and the layer was put at the interface by hand. The potentials have no explicit long-range electrostatics. PET-MAD's energies favour large dipoles more than r²SCAN's do, so it probably exaggerates differences between layers. The slab's free faces can set its gap. The melt's height is fixed by an assumed volume for each oxide, which the added thickness mostly repeats.", "note": "This is one small glass. Its step scatters from glass to glass by 0.6 to 1.2 V, depending on the layer, so only the mean of many is a prediction. A state's shares are as the DFT code divides it among the atoms, and another division would give other shares.", "zero_of_the_shifts": "The blank only adds HfO₂ to HfO₂, which should shift nothing, yet its vacuum step lies 0.26 ± 0.05 V from that of the stack with no layer, for an unknown cause. So the zero of these shifts is unsure by about that much, and those from the blank were mostly more negative than the measured ones.", "threshold_shift_of_all_cells_V": {"mean": -0.968, "standard_error": 0.074, "cells": 127, "mean_from_the_stack_with_no_layer": -0.707}, "r2SCAN": {"vacuum_step_hafnia_less_silica_eV": -0.026, "slab_gap_eV": 3.155, "highest_filled_state_shares": {"O": 0.95, "Si": 0.0, "Hf": 0.04, "Po": 0.0, "Ca": 0.0}, "lowest_empty_state_shares": {"O": 0.53, "Si": 0.01, "Hf": 0.03, "Po": 0.41, "Ca": 0.02}, "threshold_shift_V": -1.832, "largest_force_left_eV_per_angstrom": 0.282, "dopants": {"Ca": {"effective_coordination_number": 4.46, "oxygen_bond_angstrom": 2.295, "share_of_its_oxygens_on_Si": 0.07, "share_of_its_oxygens_on_Hf": 0.73}, "Po": {"effective_coordination_number": 3.66, "oxygen_bond_angstrom": 2.049, "share_of_its_oxygens_on_Si": 0.07, "share_of_its_oxygens_on_Hf": 0.64}}, "Si_O_Si_bridges": 47, "oxygens_on_one_Si": 2, "O_O_bonds": 0}, "structure_from_the_learned_potentials": {"cell_angstrom": [10.5, 10.5, 29.0], "elements": "O O Si O Si O O O O O Si Si O O O O O O O Si O O Si O O O O O Si O O O O Si O Si O Si O O Si O O O Si O O O Si O Si Si Si Si Si O O O O O O O O O Si Si Si Si O Si O Si Hf O O O Hf Hf O O O O O O Hf Hf O O O O O O O O O O O O O O O Hf Hf O O Hf Hf O O Hf Hf O O O Hf O O Hf Hf Hf O Hf O O O O O Hf O O Hf Hf O Hf O O O O Hf Hf O O Hf Hf Po O O Ca Ca O Ca Ca O O O Po Po O Po O O O O O", "tags": "00010011011110000011101100110101000001010110010010111111110011111000000011221221212122212111122122222211211112222122112211212112221121111212111211111111111111111111", "positions_angstrom": [[3.497, 2.172, 6.179], [4.709, 10.22, 8.506], [0.591, 2.062, 8.541], [7.493, 2.578, 9.252], [2.102, 1.363, 6.189], [1.678, 7.81, 5.081], [0.635, 2.156, 10.149], [3.276, 3.743, 11.409], [9.574, 1.588, 8.197], [8.624, 0.404, 10.358], [6.954, 4.031, 9.641], [9.456, 5.202, 11.267], [5.718, 3.87, 10.645], [1.025, 2.388, 5.523], [9.637, 4.157, 6.272], [4.038, 8.484, 5.733], [7.383, 0.137, 8.148], [5.687, 0.768, 6.339], [4.749, 8.375, 10.654], [4.572, 4.717, 11.423], [10.311, 5.984, 10.136], [10.448, 8.305, 8.814], [4.612, 1.014, 9.467], [8.111, 4.714, 10.542], [1.365, 6.654, 7.461], [8.922, 6.267, 7.892], [8.295, 7.626, 10.173], [2.336, 7.776, 9.729], [2.509, 8.99, 5.839], [8.739, 9.173, 12.296], [2.26, 10.498, 5.314], [3.287, 1.271, 10.371], [4.19, 7.248, 8.109], [8.236, 1.189, 9.016], [9.948, 6.637, 5.546], [6.011, 10.142, 7.48], [7.526, 5.428, 5.852], [3.908, 7.347, 9.726], [5.747, 3.474, 6.253], [5.341, 9.769, 12.79], [4.978, 2.168, 6.793], [9.017, 6.379, 12.386], [2.929, 7.369, 18.179], [4.911, 2.234, 8.436], [9.001, 5.64, 6.4], [6.623, 7.566, 12.303], [5.216, 6.1, 6.213], [1.629, 1.094, 7.737], [0.338, 2.396, 11.704], [0.963, 3.523, 7.9], [5.084, 8.22, 12.273], [9.474, 7.054, 9.192], [5.708, 0.687, 12.175], [3.221, 2.184, 11.727], [8.137, 7.713, 11.799], [4.164, 5.926, 10.446], [1.536, 1.377, 16.327], [1.757, 2.035, 12.442], [6.573, 4.87, 8.306], [2.074, 9.091, 7.391], [9.854, 1.268, 12.394], [5.786, 0.815, 10.571], [4.728, 5.598, 16.099], [4.509, 1.724, 12.666], [8.627, 0.259, 11.943], [6.244, 4.941, 6.699], [4.938, 7.596, 6.741], [1.471, 7.997, 8.387], [6.199, 8.6, 7.013], [1.042, 6.544, 5.862], [1.518, 5.007, 5.579], [0.704, 3.779, 6.298], [9.974, 9.066, 19.783], [1.207, 2.607, 20.007], [6.391, 6.529, 22.104], [9.891, 4.006, 21.914], [6.248, 3.939, 19.768], [8.141, 5.414, 22.396], [8.137, 9.293, 23.85], [9.798, 5.124, 18.293], [6.391, 4.005, 21.912], [8.11, 5.145, 20.332], [2.891, 6.528, 22.106], [2.812, 4.297, 14.714], [4.64, 5.415, 22.396], [1.139, 0.166, 22.382], [8.144, 6.854, 23.916], [8.624, 7.906, 15.651], [9.89, 1.286, 22.096], [2.975, 10.297, 18.401], [9.809, 7.654, 18.233], [2.334, 4.804, 18.053], [4.558, 5.122, 20.185], [4.638, 9.294, 23.854], [4.641, 6.853, 23.919], [1.114, 5.176, 20.257], [6.388, 9.257, 21.9], [4.639, 4.04, 23.865], [9.891, 6.532, 22.094], [4.638, 1.598, 23.911], [9.891, 9.26, 21.898], [6.391, 8.004, 23.487], [4.965, 6.852, 17.81], [5.066, 4.978, 12.934], [2.891, 9.255, 21.9], [8.191, 6.425, 18.788], [9.983, 3.733, 19.772], [1.706, 8.988, 15.515], [8.111, 2.759, 19.818], [1.14, 5.414, 22.395], [9.891, 8.002, 23.481], [1.141, 4.04, 23.867], [1.14, 1.598, 23.913], [7.308, 4.32, 14.822], [2.891, 8.003, 23.487], [2.89, 1.281, 22.095], [7.552, 1.41, 15.974], [4.594, 1.171, 18.753], [9.891, 2.748, 23.494], [6.39, 2.747, 23.492], [4.624, 2.615, 20.14], [1.273, 1.104, 18.522], [8.139, 4.04, 23.868], [6.204, 10.392, 18.143], [2.889, 4.004, 21.911], [10.368, 10.052, 17.948], [10.099, 2.353, 18.162], [4.639, 0.165, 22.38], [1.136, 6.853, 23.916], [6.39, 1.281, 22.098], [10.304, 8.563, 16.403], [2.885, 3.824, 19.749], [8.14, 1.598, 23.915], [3.008, 8.821, 19.734], [1.046, 10.445, 20.242], [0.724, 6.691, 16.312], [1.175, 7.883, 19.926], [1.139, 9.293, 23.853], [1.135, 6.37, 18.438], [8.14, 0.168, 22.381], [2.991, 2.329, 18.213], [4.845, 7.896, 19.684], [6.508, 9.077, 19.753], [2.89, 2.747, 23.49], [8.367, 2.619, 14.581], [7.276, 0.943, 12.625], [10.225, 3.909, 11.934], [6.731, 9.16, 16.144], [9.13, 5.825, 15.043], [6.489, 5.35, 18.294], [3.101, 7.177, 15.191], [1.406, 3.678, 16.345], [4.722, 10.368, 20.3], [4.842, 8.139, 16.363], [3.977, 7.59, 13.173], [8.024, 1.388, 18.239], [1.352, 0.279, 14.691], [9.957, 10.276, 15.027], [4.79, 4.08, 14.828], [6.186, 2.49, 18.188], [9.962, 3.664, 15.218], [8.198, 7.889, 20.192], [8.219, 10.431, 20.098], [6.848, 7.85, 18.048]]}, "structure_after_r2SCAN": {"cell_angstrom": [10.5, 10.5, 29.0], "elements": "O O Si O Si O O O O O Si Si O O O O O O O Si O O Si O O O O O Si O O O O Si O Si O Si O O Si O O O Si O O O Si O Si Si Si Si Si O O O O O O O O O Si Si Si Si O Si O Si Hf O O O Hf Hf O O O O O O Hf Hf O O O O O O O O O O O O O O O Hf Hf O O Hf Hf O O Hf Hf O O O Hf O O Hf Hf Hf O Hf O O O O O Hf O O Hf Hf O Hf O O O O Hf Hf O O Hf Hf Po O O Ca Ca O Ca Ca O O O Po Po O Po O O O O O", "tags": "00010011011110000011101100110101000001010110010010111111110011111000000011221221212122212111122122222211211112222122112211212112221121111212111211111111111111111111", "positions_angstrom": [[3.497, 2.172, 6.179], [4.709, 10.22, 8.506], [0.591, 2.062, 8.541], [7.48, 2.573, 9.239], [2.102, 1.363, 6.189], [1.678, 7.81, 5.081], [0.655, 2.144, 10.135], [3.31, 3.802, 11.409], [9.574, 1.588, 8.197], [8.642, 0.422, 10.36], [6.968, 4.032, 9.639], [9.48, 5.218, 11.245], [5.746, 3.902, 10.66], [1.025, 2.388, 5.523], [9.637, 4.157, 6.272], [4.038, 8.484, 5.733], [7.383, 0.137, 8.148], [5.687, 0.768, 6.339], [4.756, 8.433, 10.629], [4.61, 4.771, 11.439], [10.333, 5.986, 10.101], [10.448, 8.305, 8.814], [4.628, 1.017, 9.477], [8.153, 4.701, 10.502], [1.365, 6.654, 7.461], [8.922, 6.267, 7.892], [8.289, 7.642, 10.144], [2.346, 7.794, 9.724], [2.509, 8.99, 5.839], [8.768, 9.184, 12.274], [2.26, 10.498, 5.314], [3.328, 1.316, 10.396], [4.19, 7.248, 8.109], [8.236, 1.189, 9.016], [9.948, 6.637, 5.546], [6.011, 10.142, 7.48], [7.526, 5.428, 5.852], [3.921, 7.38, 9.727], [5.747, 3.474, 6.253], [5.376, 9.804, 12.779], [4.978, 2.168, 6.793], [9.029, 6.399, 12.318], [2.921, 7.563, 18.098], [4.911, 2.234, 8.436], [9.001, 5.64, 6.4], [6.635, 7.599, 12.253], [5.216, 6.1, 6.213], [1.629, 1.094, 7.737], [0.374, 2.412, 11.682], [0.963, 3.523, 7.9], [5.109, 8.262, 12.247], [9.474, 7.058, 9.189], [5.755, 0.72, 12.166], [3.278, 2.249, 11.753], [8.16, 7.723, 11.779], [4.212, 5.973, 10.449], [1.425, 1.456, 16.315], [1.793, 2.076, 12.402], [6.573, 4.87, 8.306], [2.074, 9.091, 7.391], [9.901, 1.278, 12.376], [5.82, 0.805, 10.557], [4.362, 5.617, 16.061], [4.587, 1.777, 12.65], [8.662, 0.273, 11.948], [6.244, 4.941, 6.699], [4.938, 7.596, 6.741], [1.471, 7.997, 8.387], [6.199, 8.6, 7.013], [1.042, 6.544, 5.862], [1.518, 5.007, 5.579], [0.704, 3.779, 6.298], [9.94, 9.23, 19.724], [1.165, 2.793, 19.92], [6.362, 6.714, 22.011], [9.862, 4.191, 21.821], [6.217, 4.088, 19.67], [8.112, 5.599, 22.303], [8.108, 9.478, 23.757], [9.712, 5.282, 18.105], [6.362, 4.19, 21.82], [8.1, 5.32, 20.225], [2.862, 6.713, 22.013], [3.111, 3.534, 14.573], [4.611, 5.6, 22.303], [1.11, 0.351, 22.289], [8.115, 7.039, 23.823], [8.651, 7.97, 15.689], [9.861, 1.47, 22.003], [2.94, 10.475, 18.31], [9.807, 7.804, 18.194], [2.319, 4.985, 17.998], [4.525, 5.302, 20.051], [4.609, 9.479, 23.761], [4.612, 7.038, 23.826], [1.036, 5.359, 20.15], [6.359, 9.442, 21.808], [4.61, 4.225, 23.772], [9.862, 6.716, 22.001], [4.61, 1.783, 23.818], [9.862, 9.445, 21.806], [6.362, 8.188, 23.394], [4.933, 6.967, 17.792], [5.106, 5.046, 12.942], [2.862, 9.44, 21.807], [8.152, 6.622, 18.724], [9.929, 3.922, 19.671], [1.698, 9.199, 15.426], [8.059, 2.932, 19.733], [1.11, 5.599, 22.302], [9.862, 8.187, 23.388], [1.112, 4.225, 23.774], [1.111, 1.782, 23.82], [7.516, 4.508, 15.034], [2.862, 8.188, 23.394], [2.861, 1.466, 22.002], [7.713, 1.661, 15.903], [4.564, 1.347, 18.642], [9.862, 2.932, 23.401], [6.361, 2.932, 23.4], [4.586, 2.775, 20.047], [1.212, 1.274, 18.46], [8.11, 4.225, 23.776], [6.16, 10.556, 18.035], [2.86, 4.189, 21.818], [10.272, 10.227, 17.882], [10.022, 2.503, 18.103], [4.61, 0.35, 22.288], [1.107, 7.038, 23.824], [6.361, 1.466, 22.005], [10.292, 8.742, 16.346], [2.858, 3.982, 19.676], [8.111, 1.783, 23.822], [2.992, 9.018, 19.664], [1.014, 10.617, 20.152], [0.786, 6.897, 16.283], [1.17, 8.073, 19.858], [1.11, 9.478, 23.76], [1.147, 6.567, 18.389], [8.111, 0.353, 22.288], [2.947, 2.509, 18.1], [4.817, 8.07, 19.609], [6.471, 9.269, 19.677], [2.861, 2.932, 23.398], [8.491, 2.86, 14.529], [7.32, 0.971, 12.612], [10.254, 3.917, 11.893], [6.751, 9.242, 16.099], [9.32, 5.771, 15.68], [6.456, 5.506, 18.186], [3.098, 7.451, 15.18], [1.708, 3.708, 16.279], [4.694, 10.548, 20.197], [4.897, 8.175, 16.268], [3.996, 7.623, 13.13], [8.008, 1.548, 18.17], [1.252, 0.469, 14.642], [9.889, 10.37, 14.929], [4.951, 4.155, 14.852], [6.14, 2.67, 18.071], [10.207, 3.691, 15.11], [8.164, 8.072, 20.131], [8.184, 10.611, 19.997], [6.803, 8.011, 18.006]]}, "run_times": ["melt and quench of 2 cells with the learned potential PET-MAD, 64 runs (164 atoms): 1,978 to 8,835 s each on 4 vCPUs (AMD EPYC, Intel Xeon).", "r²SCAN relaxation, 127 runs (164 atoms): 495 to 2,556 s each on 16 vCPUs (AMD EPYC, Intel Xeon).", "HSE06 single point, 4 runs (164 atoms): 1,406 to 2,789 s each on 16 vCPUs (Intel Xeon)."]}